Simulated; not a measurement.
{"formula": "WB", "space_group": "Cmcm", "property": "electric field gradients and quadrupole couplings", "method": {"name": "r²SCAN", "program": "dft", "known_error": "In our tests on 74 crystals, 83 quadrupole couplings of various elements lay typically 10% from the measured ones, and within 25% four times in five, though small ones can be far off."}, "notes": ["The gradients are for atoms at rest. Vzz is the tensor's principal value of largest size. A coupling is the size of eQVzz/h, for the isotope's tabulated quadrupole moment Q (Stone, IAEA, INDC(NDS)-0833, 2021).", "Spin–orbit coupling is left out, which can move the gradients at and beside W. In our tests it moved some heavy elements' by next to nothing, and Bi's in Bi₂Se₃ by over half.", "We haven't compared a gradient at W with measurement, so the known error doesn't cover it.", "The remaining notes are on the crystal's structure and ground state.", "A real form can lie above another if it is made at high pressure or temperature. DFT can also misrank two forms, as r²SCAN puts rutile above anatase, and hcp Co above bcc."], "caution": "Some of these results are doubtful; see the notes after them.", "values": {"sites": {"W": {"Vzz_1e21_V_per_m2": 4.38, "asymmetry": 0.49}, "B": {"Vzz_1e21_V_per_m2": -0.26, "asymmetry": 0.5, "Vzz_axis": "along a", "isotope": "11B", "quadrupole_coupling_size_MHz": 0.254, "highest_NQR_line_MHz": 0.132}}}, "structure": {"cell": {"a": 3.161, "b": 8.456, "c": 3.096}, "sites": [["W", "4c", 0, 0.1446, 0.25], ["B", "4c", 0, 0.4387, 0.25]], "relaxed_in": "r²SCAN", "starting_structure": "a calculated one from the Materials Project"}, "ground_state": {"method": "r²SCAN", "program": "dft", "energy_above_hull_meV_per_atom": 15, "magnetic_order": "none"}, "notes_on_the_results": {"notes": ["By Löwdin's projections, B's p orbital along the axis of Vzz holds 0.94 electrons, and the two across it 0.87 each on average. These counts move charge from anions to cations, so they compare only between sites with like neighbours, and to about 0.03 electron. So small an imbalance says little about the gradient.", "At W, a coarser mesh of k-points may change the gradient by up to a quarter, or by 0.04 × 10²¹ V/m² where it is small.", "The remaining notes are on the crystal's structure and ground state.", "The crystal lies 15 meV per atom above another structure of this formula, a measured one (COD 9008954) in space group I4_1/amd."]}, "run_times": {"this_property": ["r²SCAN single point with electric field gradients, 2 runs (4 atoms): 8 s (23,328 k-points) and 13 s (9,438 k-points) on 16 vCPUs.", "r²SCAN single point (4 atoms, 4,992 k-points): 17 s on 4 vCPUs (AMD EPYC).", "Together these used 6.7 vCPU-minutes."]}}